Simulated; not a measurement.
{"formula": "Ca3Ir2Ge4", "space_group": "C2/m", "property": "Mössbauer parameters", "of": {"nucleus": "193Ir"}, "method": {"name": "r²SCAN", "program": "dft", "known_error": "These runs use's own PAW data, which differ from the ground state's."}, "notes": ["Spin–orbit coupling is left out, which can move the gradients at and beside Ir. In our tests it moved some heavy elements' by next to nothing, and Bi's in Bi₂Se₃ by over half.", "Where the asymmetry is near 1, the signs and Vzz's axis say little."], "structure": {"cell": {"a": 11.016, "b": 4.316, "c": 8.19, "beta": 107.26}, "sites": [["Ca", "2a", 0, 0, 0], ["Ca", "4i", 0.3867, 0, 0.3053], ["Ir", "4i", 0.3094, 0, 0.6384], ["Ge", "4i", 0.1035, 0, 0.4066], ["Ge", "4i", 0.2783, 0, 0.9201]], "relaxed_in": "r²SCAN", "starting_structure": "a calculated one from the Alexandria database"}, "values": {"sites": {"Ir": {"isomer_shift_mm_per_s": -0.06, "quadrupole_splitting_mm_per_s": 1.74, "Vzz_1e21_V_per_m2": 9.88, "asymmetry": 0.96, "Vzz_axis": "towards a neighbouring Ge"}}}, "ground_state": {"method": "r²SCAN", "program": "dft", "energy_above_hull_meV_per_atom": 30, "magnetic_order": "none"}, "notes_on_the_results": {"notes": ["The parameters are for atoms at rest. Velocities are for the γ ray of 73 keV. The splitting has the sign of eQVzz, for the ground level's tabulated quadrupole moment Q of +751 mb (Stone, IAEA, INDC(NDS)-0833, 2021).", "By Löwdin's projections in the DFT code, Ir's d orbitals hold 8.12 electrons, and dxy + dx²−y² − (dxz + dyz)/2 − dz² is +0.08, with z along the axis of Vzz. These counts move charge from anions to cations, so they compare only between sites with like neighbours, and to about 0.03 electron. A positive imbalance makes Vzz more positive, but uneven p orbitals, which aren't counted, often outweigh it.", "The isomer shift is against Ir metal, from the density at the nucleus by a straight line that is fitted to the measured shifts of 7 sites. So few sites make the known error itself unsure, and five of them are complex ions, which we calculated in salts of our own choice."]}, "run_times": {"this_property": ["r²SCAN single point with electric field gradients (9 atoms, 2,304 k-points): 80 s on 16 vCPUs (Intel Xeon).", "r²SCAN single point with electric field gradients on a coarser k-mesh as a check (9 atoms, 960 k-points): 55 s on 4 vCPUs (Intel Xeon).", "r²SCAN single point (9 atoms, 480 k-points): 15 s on 16 vCPUs (AMD EPYC).", "Together these used 29 vCPU-minutes."]}}